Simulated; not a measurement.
{"formula": "TlCuMnS3", "space_group": "P2_1/m", "property": "orbital make-up of the electronic states", "method": {"name": "r²SCAN, with Löwdin's projections of the states", "program": "our DFT code", "known_error": "In our tests on 61 crystals, our DFT code and VASP agreed within 0.05 eV on a centre and 1 point on a share nine times in ten, but another choice of orbitals often changes a share by 10 to 60% of itself, and typically moves a centre by 0.1 eV, or by 0.3 for an early metal's d and 0.7 for a metal's p."}, "notes": ["Our DFT code projects the states on free atoms' orbitals, made orthogonal by Löwdin's method, and our own script averages over energy, so counts and shares are approximate.", "A shell's centre is the mean energy of the middle 80% of its filled states, over all its element's atoms, and its marks are the means around their 10% and 90% points. Its count includes its share of the bonds, so a formally empty shell has one too.", "Energies are from the Fermi level, and states are counted down to −12 eV, or −17 for Tl 6s, Tl 6p and S 3p. A shell may have gaps between its marks, so its centre is a mean and needn't be a level. Weight in a distant band can pull a mark far out, and the centre too.", "Densities of states are of both spins, and are converged to about 5%, except beside narrow peaks and in dips. Those at the Fermi level are averaged over about 0.1 eV, so beside a steep edge they take in its tail.", "The rest of the states lies in shells that aren't named, such as most elements' outer s, or in no orbital, as between the atoms. Most metals' empty p shells aren't projected on, so their neighbours' counts and shares take in part of that weight.", "These states are calculated without spin–orbit coupling, which would split Tl 6p.", "The remaining notes are on the crystal's structure and ground state.", "Without a U, r²SCAN can turn an insulating sulfide or selenide with moments into a metal, as r²SCAN did GaV₄S₈ in our tests, though most such metals had no gap in HSE06 either.", "r²SCAN can give a metal moments that are too large, or that the real one lacks, and can choose the wrong order."], "caution": "The crystal's structure or ground state is in some doubt; see the notes after the results.", "structure": {"cell": {"a": 8.103, "b": 3.605, "c": 9.042, "beta": 112.25}, "sites": [["Tl", "2e", 0.272, 0.25, 0.2412], ["Cu", "2e", 0.4226, 0.25, 0.9016], ["Mn", "2e", 0.822, 0.25, 0.3521], ["S", "2e", 0.3727, 0.25, 0.6356], ["S", "2e", 0.7334, 0.25, 0.0665], ["S", "2e", 0.9719, 0.25, 0.6336]], "relaxed_in": "r²SCAN", "starting_structure": "a calculated one from the Alexandria database"}, "values": {"filled_shells": {"Tl 6s": {"electrons_per_atom": 1.9, "centre_eV": -4.88, "lower_mark_eV": -6.8, "upper_mark_eV": -2.0}, "Tl 6p": {"electrons_per_atom": 0.9, "centre_eV": null, "lower_mark_eV": null, "upper_mark_eV": -1.0}, "Cu 3d": {"electrons_per_atom": 9.6, "centre_eV": -2.6, "lower_mark_eV": -4.3, "upper_mark_eV": -0.9}, "Mn 3d": {"electrons_per_atom": 5.3, "centre_eV": -3.67, "lower_mark_eV": -5.2, "upper_mark_eV": -1.8}, "S 3p": {"electrons_per_atom": 4.7, "centre_eV": -3.46, "lower_mark_eV": -5.8, "upper_mark_eV": -0.8}}, "states_at_the_fermi_level_per_eV_per_atom": 0.32, "mean_states_per_eV_per_atom_in_ranges_from_the_fermi_level": {"−1.5 to 0 eV": 0.6, "−0.3 to 0 eV": 0.37, "0 to 0.3 eV": 0.29, "0 to 1.5 eV": 0.37}, "shares_at_the_fermi_level_percent": {"S 3p": 51, "Mn 3d": 19, "Cu 3d": 17, "Tl 6p": 6, "Tl 6s": 2, "the rest": 5}, "states_at_the_fermi_level_per_eV_per_atom_of_its_element": {"Tl 6s": 0.032, "Tl 6p": 0.12, "Cu 3d": 0.33, "Mn 3d": 0.36, "S 3p": 0.32}}, "ground_state": {"method": "r²SCAN", "program": "our DFT code", "energy_above_hull_meV_per_atom": 38, "magnetic_order": "ferromagnetic", "kind_of_order_is_decided_in_this_method": false}, "notes_on_the_results": {"notes": ["Part of Tl 6p lies far down, among the s bands, which pull its lower mark down to −13.5 eV, and can pull its centre too, which comes out at −5.64 eV, so neither is given as a value.", "Within 1.5 eV of the Fermi level the density of states, per eV and atom and averaged over about 0.1 eV, is highest (0.85) at −0.90 eV. Within 1.5 eV of the Fermi level it is lowest (0.22) at +1.05 eV.", "The remaining notes are on the crystal's structure and ground state.", "The magnetic order is undecided, since the lowest states are too close to rank with confidence."]}, "run_times": {"this_property": ["Our DFT code, r²SCAN single point with density of states (12 atoms, 250 k-points, 1,296-point k-mesh for the density of states, spin-polarised): 3.9 min on 16 vCPUs (Intel Xeon)."]}}